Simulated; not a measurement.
{"formula": "Y2IrCu3Ga4", "space_group": "P-4m2", "property": "relaxed structure and formation energy", "method": {"name": "r²SCAN", "program": "dft", "known_error": "On alloys and other crystals with few anions or none in our tests, it missed measured formation enthalpies by 0.05 eV per atom and volumes by 1.5% on average. Its competing phases and elements may have used any of our builds. Put on one zero, their energies agreed within 0.13 meV per atom in nine of ten, but about one magnetic run in fifty ended in another state."}, "notes": ["A learned potential took the relaxation's first steps, and DFT finished it. No distortion of lower symmetry was looked for, except any that an order of spins or orbitals brings, so the crystal may be unstable against one.", "The values with spin–orbit coupling rest on a further run, with no atom moved. All the others leave it out.", "The hull is built from a list of measured and predicted phases of these elements, in the same method. Most of those were relaxed by a learned potential and then loosely by DFT, which in a few left the potential's cell as it was.", "In our tests the cohesive energies of 22 transition metals missed by 0.4 eV per atom on average, and a compound carries its elements' errors in proportion.", "The states at the Fermi level are averaged over about 0.1 eV.", "A label such as Cu1 counts that element's sites, in the structure's order.", "The formation energy is relative to hcp Y (ferromagnetic in r²SCAN, unlike the real metal; the moments lower that metal by about 40 meV per Y atom), fcc Ir, fcc Cu and α-Ga.", "Our list of phases has no other structure of this formula, so none was compared."], "values": {"formation_energy_eV_per_atom": -0.56, "energy_above_hull_meV_per_atom": 30, "cohesive_energy_eV_per_atom": 4.4, "band_gap_eV": 0.0, "states_at_fermi_level_per_eV_per_atom": 0.46, "unenhanced_sommerfeld_coefficient_mJ_per_K2_per_mol_of_atoms": 1.09, "density_g_per_cm3": 8.23, "volume_Å3_per_atom": 16.93, "magnetic_order": "none", "formation_energy_with_spin_orbit_eV_per_atom": -0.559, "band_gap_with_spin_orbit_eV": 0.0, "states_at_fermi_level_with_spin_orbit_per_eV_per_atom": 0.46, "dimensions_of_bonding": 3, "is_polar": false, "nearest_neighbours_Å": {"Cu–Ga": 2.37, "Ir–Ga": 2.46, "Y–Cu": 3.1}, "neighbours": {"Y": "6 Cu (4 at 3.10 and 2 at 3.30 Å), 8 Ga (4 at 3.11 and 4 at 3.25 Å) and 2 Ir at 3.30 Å", "Ir": "4 Ga at 2.46 Å, 4 Cu at 2.87 Å and 4 Y at 3.30 Å [distorted cuboctahedron]", "Cu1": "4 Ga at 2.46 Å, 4 Ir at 2.87 Å and 4 Y at 3.30 Å [distorted cuboctahedron]", "Cu2": "5 Ga (1 at 2.37 and 4 at 2.45 Å) and 4 Y at 3.10 Å", "Ga1 and Ga2": "4 Cu at 2.45 Å, 4 Ga at 2.87 Å and 4 Y at 3.25 Å [distorted cuboctahedron]", "Ga3": "3 Cu (1 at 2.37 and 2 at 2.46 Å), 2 Ir at 2.46 Å and 4 Y at 3.11 Å"}, "shortest_distances_of_other_pairs_Å": {"Cu–Cu": 3.97}, "lowest_mixture_of_other_formulas": [{"formula": "YCu3Ga2", "space_group": "Cmmm", "share_of_atoms": 0.554, "formation_energy_eV_per_atom": -0.417, "structure_is_by_analogy": true}, {"formula": "Y2Ir3Ga5", "space_group": "Ibam", "share_of_atoms": 0.192, "formation_energy_eV_per_atom": -0.843, "structure_is_from": "Alexandria"}, {"formula": "Y2IrCuGa4", "space_group": "Amm2", "share_of_atoms": 0.185, "formation_energy_eV_per_atom": -0.72, "structure_is_from": "OQMD"}, {"formula": "Y6Ir5Ga7", "space_group": "P6_3/mcm", "share_of_atoms": 0.069, "formation_energy_eV_per_atom": -0.924, "structure_is_by_analogy": true}], "energy_above_that_mixture_meV_per_atom": 30}, "structure": {"cell": {"a": 4.055, "c": 10.294}, "sites": [["Y", "2g", 0, 0.5, 0.2529], ["Ir", "1a", 0, 0, 0], ["Cu", "1b", 0.5, 0.5, 0], ["Cu", "2g", 0, 0.5, 0.6335], ["Ga", "1c", 0.5, 0.5, 0.5], ["Ga", "1d", 0, 0, 0.5], ["Ga", "2g", 0, 0.5, 0.8639]], "relaxed_in": "r²SCAN", "before_relaxation": {"source": "a calculated one from the Alexandria database", "space_group": "P-4m2", "cell": {"a": 4.053, "c": 10.583}, "sites": [["Y", "2g", 0, 0.5, 0.2513], ["Ir", "1a", 0, 0, 0], ["Cu", "1b", 0.5, 0.5, 0], ["Cu", "2g", 0, 0.5, 0.6364], ["Ga", "1c", 0.5, 0.5, 0.5], ["Ga", "1d", 0, 0, 0.5], ["Ga", "2g", 0, 0.5, 0.8628]]}}, "notes_on_the_results": {"notes": ["No lower state came from starting with parallel or opposed spins."]}, "run_times": {"relaxation_and_ground_state": ["The learned potential PET-MAD, first guess at the structure, which DFT may not use (10 atoms): 14 s on 4 vCPUs (AMD EPYC).", "r²SCAN single point, 10 runs: from 13 s (10 atoms, 196 k-points, light settings) to 57 s (20 atoms, 98 k-points, spin-polarised, light settings) on 4 vCPUs (AMD EPYC), summing to 4.3 min.", "r²SCAN single point (20 atoms, 128 k-points, spin-polarised, light settings): 23 s on 16 vCPUs (AMD EPYC).", "r²SCAN relaxation, 2 runs (10 atoms): 13 s (256 k-points, 6 steps) and 16 s (576 k-points, 5 steps) on 16 vCPUs (AMD EPYC).", "r²SCAN single point with band energies (10 atoms, 256 k-points, bands at 148 k-points): 13 s on 16 vCPUs (AMD EPYC).", "r²SCAN single point with density of states (10 atoms, 147 k-points, 1,176-point k-mesh for the density of states): 32 s on 4 vCPUs (AMD EPYC).", "r²SCAN+SOC single point with density of states (10 atoms, 147 k-points, 1,176-point k-mesh for the density of states): 35 s on 16 vCPUs (AMD EPYC).", "Together these used 47 vCPU-minutes."]}}